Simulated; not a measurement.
{"material": "amorphous Ge₃₈As₂₉Se₃₃", "nominal_atomic_percent": {"As": 29.0, "Ge": 38.0, "Se": 33.0}, "how_its_cells_were_made": "A learned potential (a NEP) cooled 6 melts of about 100 atoms (starting temperature 1200 K) at 0.7 K/ps, under 0.3 GPa, and another, PET-MAD, annealed them. VASP, in r²SCAN+rVV10 without spin, then relaxed each glass's atoms and volume at 0 K. The melts were cooled under a load, which was chosen to bring six trial glasses near their measured densities. So fast a quench leaves more disorder than a real glass has, and the composition may really crystallise or unmix.", "cell": "Number 4 of 6. One cell's values scatter about the glass's.", "atoms_in_the_cell": {"As": 30, "Ge": 39, "Se": 34}, "structure": {"method": "A learned potential's quench, last relaxed in r²SCAN+rVV10 by our DFT code.", "cubic_cell_side_angstrom": 13.989, "positions_angstrom": {"As": [[10.12, 3.78, 12.8], [1.37, 6.23, 3.73], [5.91, 2.49, 6.4], [11.98, 2.67, 7.27], [1.35, 0.18, 3.32], [3.04, 4.65, 8.68], [4.87, 6.24, 5.5], [6.46, 10.79, 1.98], [5.08, 1.25, 1.36], [12.17, 13.51, 4.64], [4.62, 9.15, 2.71], [0.91, 9.38, 1.48], [13.16, 13.07, 8.64], [9.23, 3.73, 10.5], [12.6, 3.87, 12.84], [9.96, 1.24, 7.29], [7.27, 9.4, 0.08], [12.54, 3.17, 4.88], [5.83, 7.37, 7.51], [6.85, 13.53, 0.55], [8.4, 7.67, 4.66], [1.72, 12.04, 4.56], [6.41, 6.7, 3.57], [6.03, 13.13, 12.19], [3.68, 1.65, 13.39], [1.76, 1.2, 6.45], [3.07, 0.35, 8.36], [3.34, 12.28, 1.03], [13.27, 11.21, 1.51], [4.27, 3.41, 4.79]], "Ge": [[10.13, 12.98, 3.26], [0.41, 4.76, 5.48], [2.95, 7.84, 4.8], [11.39, 5.86, 7.39], [2.59, 3.61, 0.42], [13.89, 1.31, 7.98], [5.04, 3.29, 12.11], [11.3, 4.51, 9.47], [4.87, 8.97, 0.19], [7.99, 12.29, 6.3], [13.82, 8.07, 3.26], [3.59, 8.52, 10.66], [7.56, 4.57, 3.24], [2.39, 3.59, 6.39], [4.99, 0.3, 6.88], [6.02, 3.55, 1.51], [3.65, 7.08, 8.63], [9.63, 1.35, 9.86], [3.64, 5.21, 11.32], [7.22, 10.92, 12.07], [13.42, 11.48, 3.99], [3.69, 1.12, 3.62], [5.35, 3.77, 8.44], [1.69, 12.18, 8.16], [2.66, 10.62, 2.72], [1.01, 12.98, 1.16], [4.4, 10.88, 10.06], [7.94, 9.88, 3.71], [2.28, 8.52, 7.18], [0.36, 9.74, 10.28], [10.63, 6.36, 12.93], [13.25, 2.09, 0.4], [12.75, 2.84, 10.67], [8.35, 13.9, 11.59], [10.81, 4.94, 5.1], [10.92, 8.1, 10.17], [10.24, 6.59, 3.32], [11.33, 13.19, 6.94], [10.71, 13.62, 0.81]], "Se": [[9.02, 7.62, 11.45], [4.79, 13.28, 4.73], [11.76, 0.6, 10.74], [6.73, 9.88, 10.0], [8.69, 1.04, 13.83], [0.82, 3.11, 1.91], [1.68, 4.92, 12.67], [11.53, 1.66, 1.92], [12.33, 6.31, 10.91], [0.26, 0.25, 13.28], [6.65, 10.47, 5.67], [8.7, 3.79, 5.23], [1.51, 11.81, 10.61], [8.29, 13.85, 4.51], [9.89, 11.35, 7.33], [6.92, 5.56, 8.65], [3.55, 10.71, 13.18], [13.79, 5.93, 7.46], [0.15, 9.35, 7.97], [9.45, 11.82, 11.91], [5.87, 2.17, 10.17], [10.12, 10.59, 3.41], [12.99, 9.38, 5.06], [0.91, 2.35, 9.91], [12.06, 10.09, 10.9], [9.23, 5.2, 1.69], [6.89, 4.15, 13.36], [10.43, 7.98, 7.84], [11.95, 7.42, 1.91], [4.87, 7.27, 12.32], [4.07, 4.93, 1.74], [3.61, 10.6, 7.57], [1.38, 8.06, 11.54], [6.79, 13.27, 8.1]]}}, "density": {"method": "The volume that VASP's r²SCAN+rVV10 gave after the learned potential's quench.", "known_error": "It was about 4% under the measured density in 32 chalcogenide glasses and films.", "g_per_cm3": 4.71}, "thermal_conductivity": {"method": "Calculated by the harmonic theory of Allen and Feldman, in r²SCAN+rVV10 without spin, by our plane-wave PAW DFT code. That relaxed the cell's atoms again at its volume, to 0.003 eV/Å, and found its force constants by perturbation theory, at 300 eV and Γ. They were interpolated to 4×4×4 wavevectors, with the long-ranged forces of the Born charges. A mode's diffusivity sums its couplings to the others by the heat flux, and we gave that sum's delta function a Gaussian's standard deviation of 0.47 meV, which is four spacings of the lower half of the modes. The modes have Bose–Einstein statistics, and the structure is frozen at every temperature. Anharmonicity, the long free paths of sound waves, any electrons' heat and a film's interfaces are left out.", "known_error": "It usually reads low, and it failed its check on changes. For about 35 chalcogenide glasses and films at room temperature, it gave a median of about 0.75 of the measured value, and 0.6 to 1.15 for eight in ten. Most bulk selenides read about 0.7, as did Ge₂Sb₂Te₅, the best-measured film, while one laboratory's films and two Te-rich glasses mostly read high. It followed the changes among bulk Ge–Ga–Se glasses, but among like tellurides it did worse than assuming none. Other temperatures are unchecked, and many such glasses soften or crystallise below 600 K.", "at_300_k_w_per_m_k": 0.194, "along_x_y_and_z_at_300_k_w_per_m_k": [0.21, 0.194, 0.179], "by_temperature_w_per_m_k": {"100 K": 0.17, "150 K": 0.184, "200 K": 0.189, "250 K": 0.192, "300 K": 0.194, "400 K": 0.196, "500 K": 0.197, "600 K": 0.197}}, "dielectric_response": {"method": "Perturbation theory in r²SCAN+rVV10 by our DFT code, on one shifted k-point, with the ions' part from the harmonic modes at Γ. One soft mode can dominate that part in a cell.", "known_error": "These weren't checked against measurements, and defect levels in a quenched cell's gap can inflate them. In 99 chalcogenide cells the electronic constant was a median 6% above that of a method in VASP, and the static one 9%. In this cell, the program warned that the k-points may be too few for this response.", "electronic_dielectric_constant": 12.1, "static_dielectric_constant": 18.3, "mean_born_charges_e": {"As": -0.39, "Ge": 1.79, "Se": -1.71}}, "run_times": ["r²SCAN+rVV10 relaxation, perturbation theory with a field and Allen–Feldman sums in our DFT code (103 atoms): 1,091 s on 16 vCPUs (AMD EPYC)."]}